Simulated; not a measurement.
{"formula": "Sr2ZnP2", "space_group": "Ibam", "property": "point defect", "of": {"defect": "Sr vacancy"}, "method": {"name": "HSE06 supercell at one k-point, with the atoms held where r²SCAN+rVV10 left them after a search in PBEsol, and corrected for its size", "program": "VASP 6.6.1, with our DFT code for the band gap and the permittivities, and pydefect 0.10.1 for the correction"}, "notes": ["Charges from +4 to −2 were calculated, in a supercell of 50 atoms whose images lie 11.6 Å apart. There, at one mean-value k-point, away from Γ, VASP relaxed 33 defect structures with PBEsol, and then, with r²SCAN+rVV10, the best at each charge that the defect held. A relaxation stops, often at its first step in the second functional, once it is predicted to gain under 4 meV more in the first or 8 meV in the second, and that gain is counted. One that runs out of steps may have up to 50 meV left. The size correction (after Kumagai and Oba) uses a static permittivity of 14 to 21 by axis."], "caution": "Some of these results are doubtful; see the notes after them.", "values": {"host_band_gap_eV": 1.4, "stable_charges": [2, 0, -2], "transition_levels": [{"charges": "+2/0", "above_valence_band_eV": 0.22, "below_conduction_band_eV": 1.18}, {"charges": "0/-2", "above_valence_band_eV": 0.29, "below_conduction_band_eV": 1.11}]}, "structure": {"cell": {"a": 6.443, "b": 12.456, "c": 6.173}, "sites": [["Sr", "8j", 0.1912, 0.3594, 0], ["Zn", "4a", 0, 0, 0.25], ["P", "8j", 0.2089, 0.1109, 0]], "relaxed_in": "r²SCAN+rVV10", "starting_structure": "a calculated one from the Open Quantum Materials Database"}, "ground_state": {"method": "r²SCAN+rVV10", "program": "our DFT code", "energy_above_hull_meV_per_atom": 0, "magnetic_order": "none"}, "notes_on_the_results": {"notes": ["VASP then ran HSE06 on four of the defect's structures and on the perfect cell, with the atoms held. Those are the states that were stable in r²SCAN or might become so, and the hybrid hasn't tested any other charge. The valence-band top is the perfect cell's highest level, moved by r²SCAN's step from its k-point to the true top, and the gap of 1.4 eV is HSE06's by our DFT code.", "As the Fermi level rises through the gap, the defect's charge goes from +2 to 0, then −2. (+2/0) lies 0.22 eV above the valence-band top and 1.18 eV below the conduction-band bottom. It takes more than one electron at once (negative U), and there the charge +1 lies 0.47 eV higher. (0/−2) lies 0.29 eV above the valence-band top and 1.11 eV below the conduction-band bottom. It takes more than one electron at once (negative U), and there the charge −1 lies 0.20 eV higher by a hydrogen-like estimate.", "Counting from the valence-band top, the study from r²SCAN+rVV10's energies, in the same gap, has (+2/0) at 0.17 eV; (0/−2) at 0.29 eV.", "At a charge of −2, its 2 nearest Zn (at first 3.07 Å away) move about 0.7 Å inwards, and its 6 nearest P (at first 3.10 to 3.36 Å away) move by up to 0.2 Å outwards. At a charge of 0, one P atom nearby moves 2.7 Å, into the empty site, and then has 1 P at 2.27 Å and 2 Zn at 2.54 to 2.62 Å. At a charge of +2, one P atom nearby moves 3.0 Å, into the empty site, and then has 2 P at 2.30 to 2.33 Å and 1 Zn at 2.51 Å.", "At a charge of 0 or above, the vacancy's holes can bond the anions around it in many ways. So further starting structures brought those anions together, or moved one towards the empty site. The most promising new structures, if any, were also relaxed in r²SCAN+rVV10, and count where it finds them clearly lower. A still lower one isn't ruled out. That near the valence-band top, and at so high a charge, (+2/0) may not lie in the gap at all, given the error of the correction for the cell's size.", "At a charge of 0 and +2 it has in effect become P on Sr's site beside a vacancy of P. No barrier to that change was calculated, so a plain vacancy may persist, with other levels. Only the nearest neighbours are listed, so longer bonds may be left out.", "The remaining notes are on the crystal's structure and ground state.", "At its size, the gap in r²SCAN+rVV10 is typically 20 to 40% too narrow, by our tests, and can be under half the real one."], "on_the_method": {"known_error": "This sort of defect wasn't checked systematically, but donors' levels deeper than 0.1 eV were 0.3 eV from measured ones on average, and anion vacancies' 0.5 eV."}}, "run_times": {"this_property": ["Our DFT code, r²SCAN single point, 2 runs (10 atoms): 10 s (36 k-points) and 14 s (147 k-points) on 4 vCPUs (AMD EPYC).", "Our DFT code, r²SCAN single point with band energies, 2 runs (10 atoms, 36 k-points): 8 s (bands at 8 k-points) and 21 s (bands at 63 k-points) on 4 vCPUs (AMD EPYC).", "Our DFT code, HSE06 single point with band energies (10 atoms, 75 k-points, bands at 1 k-point): 2.1 min on 16 vCPUs (Intel Xeon).", "Our DFT code, r²SCAN single point with band energies (10 atoms, 75 k-points, bands at 4 k-points): 10 s on 4 vCPUs (Intel Xeon).", "Our DFT code, r²SCAN DFPT Γ-point phonons, permittivity and Born charges with their ground state (10 atoms, 96 k-points, further k-points of its own for the field's response): 40 s on 16 vCPUs (Intel Xeon).", "pydefect, finite-size charge corrections, 33 runs: 1 to 3 s each on 4 vCPUs, summing to 56 s.", "Its runs, timed or not, include those on the perfect crystal, and the semilocal search for the defect's structures."]}}